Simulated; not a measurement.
{"formula": "Sc6IrO12", "space_group": "R-3", "property": "Raman spectrum", "method": {"name": "harmonic modes at Γ, from force constants by displacements in r²SCAN, and Raman tensors by perturbation theory in PBEsol, with Placzek's formula for a powder's areas at 532 nm and 300 K, off resonance", "program": "The DFT code, with our own scripts for the modes, their symmetries and their areas", "known_error": "In our tests on 11 magnets with a gap, ten of them with a U, half of 62 measured Raman lines were met within 1.2%, and nine in ten within 3.8%."}, "notes": ["Strongest means of largest area. Widths aren't calculated, and a narrow line may stand taller.", "At third order the DFT code takes a magnet only in a GGA without a U, whose gap is usually far too narrow, and the response may then be several times too large. So the lines' areas, the permittivity and any longitudinal frequency are unsettled, and nothing that rests on them counts as a value.", "Only a few kinds of bond are examined in naming a mode's motion, so it may also stretch others.", "The magnetic order has less symmetry than the atoms, and the modes are averaged over its domains, so any splitting that it causes is left out.", "Scattering by magnons is left out.", "The values leave out spin–orbit coupling.", "The remaining notes are on the crystal's structure and ground state.", "With spin–orbit coupling a gap in r²SCAN is usually too narrow, so it needn't be nearer the real one than the gap without.", "The magnetic orders were compared without spin–orbit coupling, which is strong on Ir, and can change which is lowest.", "r²SCAN can choose the wrong magnetic order, or give one to a crystal that really has none."], "caution": "Some of these results are doubtful; see the notes after them.", "values": {"lines_allowed_by_symmetry": 18, "strongest_line_cm-1": null, "strongest_line_percent_of_area": null, "strongest_line_efficiency_1e-9_per_cm_per_sr": null, "total_efficiency_1e-9_per_cm_per_sr": null, "lines": [{"frequency_cm-1": 147, "symmetry": "Eg", "area_percent_of_strongest": null, "kinetic_energy_and_motion": "Sc 69%, O 31%"}, {"frequency_cm-1": 169, "symmetry": "Ag", "area_percent_of_strongest": null, "kinetic_energy_and_motion": "O 61%, Sc 39%"}, {"frequency_cm-1": 216, "symmetry": "Eg", "area_percent_of_strongest": null, "kinetic_energy_and_motion": "Sc 70%, O 30%"}, {"frequency_cm-1": 221, "symmetry": "Ag", "area_percent_of_strongest": null, "kinetic_energy_and_motion": "Sc 90%"}, {"frequency_cm-1": 257, "symmetry": "Eg", "area_percent_of_strongest": null, "kinetic_energy_and_motion": "O 56%, Sc 44%"}, {"frequency_cm-1": 259, "symmetry": "Ag", "area_percent_of_strongest": null, "kinetic_energy_and_motion": "Sc 76%, O 24%"}, {"frequency_cm-1": 341, "symmetry": "Ag", "area_percent_of_strongest": null, "kinetic_energy_and_motion": "Sc 72%, O 28%"}, {"frequency_cm-1": 349, "symmetry": "Eg", "area_percent_of_strongest": null, "kinetic_energy_and_motion": "O 86%; stretches Sc–O"}, {"frequency_cm-1": 367, "symmetry": "Ag", "area_percent_of_strongest": null, "kinetic_energy_and_motion": "O 88%"}, {"frequency_cm-1": 379, "symmetry": "Eg", "area_percent_of_strongest": null, "kinetic_energy_and_motion": "O 62%, Sc 38%; stretches Sc–O"}, {"frequency_cm-1": 419, "symmetry": "Eg", "area_percent_of_strongest": null, "kinetic_energy_and_motion": "O 69%, Sc 31%; stretches Sc–O"}, {"frequency_cm-1": 433, "symmetry": "Ag", "area_percent_of_strongest": null, "kinetic_energy_and_motion": "O 97%; stretches Sc–O"}, {"frequency_cm-1": 452, "symmetry": "Eg", "area_percent_of_strongest": null, "kinetic_energy_and_motion": "O 71%, Sc 29%"}, {"frequency_cm-1": 493, "symmetry": "Ag", "area_percent_of_strongest": null, "kinetic_energy_and_motion": "O 95%; stretches Sc–O"}, {"frequency_cm-1": 568, "symmetry": "Ag", "area_percent_of_strongest": null, "kinetic_energy_and_motion": "O 96%; stretches Sc–O"}, {"frequency_cm-1": 603, "symmetry": "Eg", "area_percent_of_strongest": null, "kinetic_energy_and_motion": "O 99%"}, {"frequency_cm-1": 693, "symmetry": "Eg", "area_percent_of_strongest": null, "kinetic_energy_and_motion": "O 96%; stretches Sc–O"}, {"frequency_cm-1": 757, "symmetry": "Ag", "area_percent_of_strongest": null, "kinetic_energy_and_motion": "O 99%; stretches Ir–O and Sc–O"}], "optical_modes_by_where_symmetry_allows_them": {"Raman": "9Ag + 9Eg", "infrared": "9Au + 9Eu"}, "mean_electronic_permittivity_in_PBEsol": null}, "structure": {"cell": {"a": 9.237, "c": 8.721}, "sites": [["Sc", "18f", 0.0343, 0.2498, 0.64], ["Ir", "3a", 0, 0, 0], ["O", "18f", 0.0271, 0.188, 0.8816], ["O", "18f", 0.0252, 0.2177, 0.3953]], "relaxed_in": "r²SCAN", "starting_structure": "a calculated one from the Alexandria database"}, "ground_state": {"method": "r²SCAN", "program": "dft", "energy_above_hull_meV_per_atom": 4, "magnetic_order": "antiferromagnetic"}, "notes_on_the_results": {"notes": ["By the unsettled areas, the line of largest area, at 757 cm⁻¹ and of symmetry Ag, has an efficiency of 21033 × 10⁻⁹ per cm and steradian, and 57% of the area of all the lines. Together, they have 37127 × 10⁻⁹ per cm and steradian.", "In the vibration at 757 cm⁻¹, with the largest move of an atom taken as 0.1 Å, the first-order changes of length include +0.10 Å for Ir–O (1.93 Å long) and −0.08 to 0.00 Å for Sc–O (2.04 to 2.20 Å long, and changing most at 2.18).", "For the three strongest lines by the unsettled areas, the sites with at least 15% of the kinetic energy are: O1 (99%) in the Ag line at 757 cm⁻¹; O2 (68%) and O1 (20%) in the Ag line at 367 cm⁻¹; Sc (90%) in the Ag line at 221 cm⁻¹. An element's sites are numbered in the structure's order.", "With a least direct gap of only 0.43 eV in PBEsol, the Raman strengths are rough, and in our test a gap of 1.2 eV gave ZnO the wrong strongest line. They grow fast as a gap narrows, so any error in the gap shows in them, and a laser of 2.33 eV that is near the real gap, or above it, gives other strengths, by resonance.", "A separate calculation of its harmonic spectrum, by frozen waves, found no imaginary mode at its own wavevectors.", "The remaining notes are on the crystal's structure and ground state.", "The ground state's band edges weren't searched for again with spin–orbit coupling, so its gap with that may be too wide.", "Without a U, the gap in r²SCAN of a compound with moments on an open d shell can be several times too narrow."]}, "run_times": {"this_property": ["r²SCAN finite-difference Γ-point phonons with their ground state (38 atoms, 60 k-points, spin-polarised): 82 min on 16 vCPUs (AMD EPYC).", "PBEsol single point, 2 runs (38 atoms, spin-polarised): 11 s (24 k-points) and 41 s (108 k-points) on 16 vCPUs (AMD EPYC).", "PBEsol DFPT Raman tensors and χ⁽²⁾ with their ground state (38 atoms, 32 k-points, 144-point k-mesh for the field's response in a reduced basis, spin-polarised): 2.3 h on 32 vCPUs (AMD EPYC).", "PBEsol single point with band energies, 3 runs (38 atoms, 108 k-points, spin-polarised): from 60 s (bands at 30 k-points) to 97 s (bands at 76 k-points) on 16 vCPUs, summing to 4.2 min.", "Together these used 98 vCPU-hours."]}}